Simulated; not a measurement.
{"formula": "LiAlCr4S8", "space_group": "F-43m", "property": "Bader charges", "method": {"name": "r²SCAN, with Bader's analysis of the density", "program": "our DFT code", "known_error": "In our tests on over 100 crystals, our DFT code's and VASP's mean charges of an element differed by 0.01 e in the median, and by about 0.3 e at most, in perchlorates, where our DFT code's match a calculation with all the electrons."}, "notes": ["Sites are numbered by element in the order of the structure's list, and are given only where an element's atoms differ by 0.05 e or more.", "A Bader charge is not an oxidation state: in a salt it's usually smaller, and in an alloy it also counts how the atoms share the space.", "Our own script averages the atoms' charges, and gives any maximum of the density on a bond between two like atoms of a non-metal or metalloid to those atoms.", "The remaining notes are on the crystal's structure and ground state.", "r²SCAN can choose the wrong magnetic order, or give one to a crystal that really has none."], "caution": "The crystal's structure or ground state is in some doubt; see the notes after the results.", "values": {"mean_charges_e": {"Li": 0.88, "Al": 2.33, "Cr": 1.42, "S": -1.11}, "charges_of_unlike_sites_e": {"S1": -1.24, "S2": -0.98}, "mean_basin_volumes_Å3": {"Li": 3.5, "Al": 5.6, "Cr": 9.7, "S": 25.4}}, "structure": {"cell": {"a": 10.015}, "sites": [["Li", "4a", 0, 0, 0], ["Al", "4c", 0.25, 0.25, 0.25], ["Cr", "16e", 0.6285, 0.6285, 0.6285], ["S", "16e", 0.3818, 0.3818, 0.3818], ["S", "16e", 0.8638, 0.8638, 0.8638]], "relaxed_in": "r²SCAN", "starting_structure": "a calculated one, made by putting other elements into a structure from the Materials Project or the Crystallography Open Database and relaxing it with the learned potential PET-OMat"}, "ground_state": {"method": "r²SCAN", "program": "our DFT code", "energy_above_hull_meV_per_atom": 0, "magnetic_order": "antiferromagnetic"}, "notes_on_the_results": {"notes": ["The remaining notes are on the crystal's structure and ground state.", "Without a U, the gap in r²SCAN of a compound with moments on an open d shell can be several times too narrow."]}, "run_times": {"this_property": ["Our DFT code, r²SCAN single point with Bader charges (28 atoms, 108 k-points, spin-polarised): 58 s on 16 vCPUs (Intel Xeon)."]}}